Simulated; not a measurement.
{"formula": "KAgZnCl5", "space_group": "C2/c", "property": "refractive index and optical absorption", "method": {"name": "r²SCAN+rVV10 by independent particles, moved to HSE06's gap, without excitons, local fields, phonons or spin–orbit coupling", "program": "dft", "known_error": "We have no test on magnets, and in our tests on 54 other crystals with direct gaps over 1.2 eV, it missed the refractive index measured below the gap by 3% on average."}, "notes": ["The onsets share the error of HSE06's gap. We have no test on such magnets, and in our tests on 44 magnetic insulators of 3d metals HSE06 missed the measured gap by 0.7 eV on average.", "Coordinates of k are in the reciprocal axes of the conventional cell.", "The remaining notes are on the crystal's structure and ground state.", "r²SCAN+rVV10 can choose the wrong magnetic order, or give one to a crystal that really has none."], "caution": "Some of these results are doubtful; see the notes after them.", "structure": {"cell": {"a": 8.35, "b": 11.867, "c": 9.012, "beta": 112.25}, "sites": [["K", "4e", 0, 0.3372, 0.25], ["Ag", "4a", 0, 0, 0], ["Zn", "4e", 0, 0.6756, 0.25], ["Cl", "4e", 0, 0.0699, 0.25], ["Cl", "8f", 0.1129, 0.2238, 0.6051], ["Cl", "8f", 0.1863, 0.4436, 0.9394]], "relaxed_in": "r²SCAN+rVV10", "starting_structure": "a calculated one from the Alexandria database"}, "values": {"refractive_index_at_long_wavelengths": 2.5, "electronic_permittivity": 6.75, "refractive_index_at_589_nm": 1.4, "refractive_index_at_589_nm_by_polarisation": {"along c": 0.14, "along b": 1.84, "perpendicular to the bc plane": 2.23}, "birefringence_at_long_wavelengths": 1.59, "birefringence_at_589_nm": 2.093, "abbe_number": null, "onset_of_direct_absorption_at_1_per_μm_eV": 1.27, "onset_above_band_gap_eV": 0.13, "onset_of_direct_absorption_at_10_per_μm_eV": 1.27, "direct_absorption_at_589_nm_per_μm": 11, "efficiency_of_an_ideal_solar_cell_0.5_μm_thick_by_direct_absorption_percent": 28.5}, "ground_state": {"method": "r²SCAN+rVV10", "program": "dft", "energy_above_hull_meV_per_atom": 32, "magnetic_order": "antiferromagnetic"}, "notes_on_the_results": {"notes": ["Every transition is moved up by 0.94 eV, which makes the least direct gap 1.27 eV, as in HSE06. The band gap in HSE06 is 1.14 eV, and without phonons nothing is absorbed between the two.", "The transition across r²SCAN+rVV10's least direct gap, at the zone-boundary point k = (0.5, 0.5, −0.5), is weak: its Kane energy 2|p|²/m is 0.22 eV, as a mean over polarisations. No transition at that point up to 3.0 eV higher has a mean Kane energy of 1 eV. But absorption is strong just above that gap, so the transition across the least direct gap doesn't describe the edge.", "Up to 8 eV, the mean ε₂, smoothed by 0.1 eV, has peaks of 19 at 1.3 eV and 3.7 at 2.7 eV.", "Light of 589 nm lies above the direct gap, so the index there is the real part of a complex one, which we haven't tested and which can change fast with the wavelength. The mean index rises by 0.7922 from 656 to 486 nm, for an Abbe number of 0.5, which doesn't count, since the crystal absorbs at or near those wavelengths.", "The mean indices, the absorption, its onsets and the efficiency are from n and k averaged over the three principal polarisations, whose permittivities are the eigenvalues of the complex tensor. The electronic permittivity is the mean of those eigenvalues in the static limit, and so needn't be the mean index squared. At 589 nm the three polarisations have indices of 0.14, 1.84 and 2.23, and coefficients 4πk/λ of 20, 4.4 and 8.7 per μm. Where the polarisations differ much, a real film or powder can be far from their mean, depending on its grains' size and orientation. For the first polarisation, ε₁ is negative, and a flat face would reflect 75% of the light, so the coefficient says how fast light dies away inside the crystal, and not how much of a beam is absorbed. Strong transitions at lower photon energies push at least one polarisation's ε₁ near or below zero there. Local fields and those transitions' lifetimes would move and weaken that resonance, so the values at this wavelength are only rough.", "Sunlight (AM1.5G) offers 43.1 mA/cm² above the band gap of 1.14 eV, of which a film 500 nm thick on a mirror, with no reflection at its front, absorbs 36.9 by direct transitions. With only the radiative loss of a perfect absorber with that gap, a film's efficiency would be 28.5%. That is as uncertain as the absorption near the edge.", "The shift exceeds the gap that it corrects, so the strength of the absorption near the edge is uncertain. Where that absorption is strong, the index is uncertain too, even at long wavelengths. In a magnet one shift for all transitions is crude, and those within an ion's own shell, which colour many such crystals, are missing.", "The remaining notes are on the crystal's structure and ground state.", "In r²SCAN+rVV10, a gap as narrow as this crystal's is often half the real one, or less."]}, "run_times": {"this_property": ["HSE06 single point with band energies (16 atoms, 3×3×3 k-mesh, bands at 7 k-points, spin-polarised): 98 s on 16 vCPUs (Intel Xeon).", "r²SCAN+rVV10 single point with independent-particle optics (16 atoms, 100 k-points, 150 bands, k·p interpolation between the k-points, spin-polarised): 94 s on 16 vCPUs (Intel Xeon).", "r²SCAN+rVV10 single point with independent-particle optics (16 atoms, 100 k-points, 1 k-point for the optics, 21 empty bands, spin-polarised): 50 s on 16 vCPUs (AMD EPYC).", "Together these used 65 vCPU-minutes."]}}